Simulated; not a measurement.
{"material": "amorphous Zr₅₈Ta₃₆Ti₆ oxide", "nominal_atomic_percent": {"O": 68.55, "Ta": 11.32, "Ti": 1.89, "Zr": 18.24}, "how_its_cells_were_made": "The learned potential PET-MAD-S 1.6 cooled 6 melts of about 101 atoms (starting temperature 4000 to 4500 K) at 89 to 99 K/ps, with its pressure corrected to DFT's, to 45% of their starting temperature, and then to 300 K in a few ps. VASP, in r²SCAN+rVV10 without spin, then relaxed each glass's atoms and volume at 0 K. Springs kept the hot anions from pairing. So fast a quench leaves more disorder than a real glass has, and the composition may really crystallise or unmix.", "cell": "Number 2 of 6. One cell's values scatter about the glass's.", "atoms_in_the_cell": {"O": 67, "Ta": 10, "Ti": 2, "Zr": 19}, "structure": {"method": "A learned potential's quench, last relaxed in r²SCAN+rVV10 by our DFT code.", "cubic_cell_side_angstrom": 10.82, "positions_angstrom": {"O": [[5.78, 0.58, 10.26], [4.6, 0.04, 1.67], [7.82, 2.86, 7.73], [0.0, 5.99, 7.21], [2.69, 7.12, 4.1], [5.88, 8.68, 0.03], [9.66, 1.62, 4.55], [4.52, 4.91, 3.45], [5.21, 4.38, 9.34], [2.05, 9.58, 0.44], [7.0, 2.99, 10.11], [7.72, 3.16, 5.12], [3.97, 8.97, 5.84], [4.51, 0.84, 5.46], [1.28, 0.37, 5.28], [1.22, 8.38, 6.09], [5.51, 10.81, 7.65], [10.29, 4.32, 0.68], [8.33, 9.28, 1.27], [1.89, 0.67, 7.69], [10.72, 8.4, 3.93], [9.68, 8.54, 6.92], [0.83, 10.72, 2.68], [8.78, 6.37, 1.39], [3.94, 3.53, 5.59], [1.48, 3.19, 4.78], [7.37, 0.6, 5.67], [5.93, 4.55, 7.0], [0.32, 2.43, 9.82], [7.64, 9.42, 8.84], [10.15, 3.35, 6.57], [9.17, 7.46, 9.37], [5.26, 7.81, 2.44], [2.72, 3.76, 9.83], [9.17, 6.67, 4.17], [9.77, 0.55, 7.2], [10.6, 8.06, 0.65], [5.91, 2.74, 3.51], [8.35, 6.48, 6.39], [4.65, 3.16, 1.12], [1.5, 2.27, 1.54], [5.98, 5.84, 0.57], [2.67, 5.63, 6.35], [7.0, 0.54, 2.64], [8.91, 0.79, 10.49], [7.69, 3.44, 1.73], [5.54, 9.83, 4.02], [7.59, 8.4, 3.48], [6.98, 5.43, 3.81], [2.94, 1.44, 3.44], [9.73, 2.05, 2.06], [0.85, 6.08, 10.36], [8.75, 4.79, 9.57], [3.12, 9.48, 3.13], [0.57, 5.62, 4.86], [6.84, 6.48, 8.63], [1.86, 8.3, 8.53], [0.11, 9.79, 9.37], [4.6, 8.54, 8.6], [1.93, 4.97, 2.3], [6.94, 8.59, 6.29], [3.01, 1.18, 10.38], [5.37, 6.87, 5.13], [3.83, 6.22, 8.43], [1.9, 3.3, 7.37], [3.16, 7.2, 0.06], [4.0, 2.3, 8.17]], "Ta": [[1.94, 2.07, 9.05], [10.38, 7.11, 5.68], [5.96, 10.26, 5.95], [4.28, 8.09, 3.98], [5.82, 9.86, 9.27], [1.57, 8.03, 10.39], [7.06, 4.33, 8.69], [9.76, 6.08, 10.64], [8.84, 1.99, 6.35], [7.3, 7.04, 4.8]], "Ti": [[0.69, 4.51, 6.4], [8.04, 7.68, 7.86]], "Zr": [[4.97, 6.86, 10.03], [3.84, 4.34, 7.66], [5.87, 4.14, 5.02], [3.11, 7.59, 7.11], [9.18, 9.7, 10.28], [0.38, 9.98, 7.42], [9.0, 2.71, 0.19], [1.53, 9.49, 4.24], [5.91, 4.49, 1.93], [0.56, 1.77, 3.37], [8.03, 2.11, 3.27], [1.48, 4.1, 0.64], [2.58, 0.36, 1.48], [9.38, 7.94, 2.45], [4.89, 1.02, 3.42], [2.74, 1.77, 5.92], [6.35, 9.49, 1.95], [4.88, 2.42, 10.14], [2.64, 4.99, 4.15]]}}, "density": {"method": "The volume that VASP's r²SCAN+rVV10 gave after the learned potential's quench.", "known_error": "It was 4% from the measured density (root mean square) in 45 oxide glasses and dense films.", "g_per_cm3": 6.17}, "thermal_conductivity": {"method": "Calculated by the harmonic theory of Allen and Feldman, in r²SCAN+rVV10 without spin, by our plane-wave PAW DFT code. That relaxed the cell's atoms again at its volume, to 0.003 eV/Å, and found its force constants by perturbation theory, at 500 eV and Γ. They were interpolated to 4×4×4 wavevectors, with the long-ranged forces of the Born charges. A mode's diffusivity sums its couplings to the others by the heat flux, and we gave that sum's delta function a Gaussian's standard deviation of 1.2 meV, which is four spacings of the lower half of the modes. The modes have Bose–Einstein statistics, and the structure is frozen at every temperature. Anharmonicity, the long free paths of sound waves, any electrons' heat and a film's interfaces are left out.", "known_error": "It usually reads low, and it failed its check on films. For about 55 bulk oxide glasses at room temperature, it gave a median 0.8 of the measured value, and 0.65 to 1.1 for eight in ten. About a quarter of those were measured as diffusivities, which we multiplied by our own heat capacities. For 19 oxide and nitride films the median was 0.8 too, but that range was 0.5 to 1.6, and it predicted the changes between one laboratory's films no better than assuming none. In–Zn and In–Ga–Zn oxides read 0.45 to 0.75, and no oxide of Hf or Zr could be checked. Other temperatures are nearly unchecked, and the cold values can be much lower still, as Si₃N₄'s was at 100 K.", "at_300_k_w_per_m_k": 0.898, "along_x_y_and_z_at_300_k_w_per_m_k": [0.904, 0.854, 0.936], "by_temperature_w_per_m_k": {"100 K": 0.444, "150 K": 0.617, "200 K": 0.743, "250 K": 0.833, "300 K": 0.898, "400 K": 0.98, "500 K": 1.03, "600 K": 1.05}}, "dielectric_response": {"method": "Perturbation theory in r²SCAN+rVV10 by our DFT code, on a shifted 2×2×2 mesh, with the ions' part from the harmonic modes at Γ. One soft mode can dominate that part in a cell.", "known_error": "These weren't themselves checked against measurements. In 356 oxide cells both constants were a median 2% above those of a method in VASP, whose static constant erred by about 25% against measured oxides. That one was 1.6 to 1.8 times too high for five of nine films with much La or Zr, and only 0.4 to 0.6 of the four highest measured constants, those of Nb₂O₅, SrTa₂O₆, LaLuO₃ and a bismuth borate.", "electronic_dielectric_constant": 4.61, "static_dielectric_constant": 26.8, "mean_born_charges_e": {"O": -2.55, "Ta": 6.04, "Ti": 5.1, "Zr": 5.27}}, "run_times": ["r²SCAN+rVV10 relaxation, perturbation theory with a field and Allen–Feldman sums in our DFT code (98 atoms): 721 s on 16 vCPUs (AMD EPYC)."]}